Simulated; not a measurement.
{"formula": "RbTiO(PO4)", "space_group": "Pna2_1", "property": "relaxed structure and ground state", "method": {"name": "BEEF-vdW", "program": "VASP 6.6.1", "in_general": "The crystal is relaxed with density functional theory in VASP, a plane-wave PAW code, using BEEF-vdW, a nonlocal van der Waals functional that was trained on molecules, solids and surfaces, with spin. DFT starts from a learned potential's guess (PET-MAD or PET-OMat) where that lies near the starting structure, and from the starting structure too where the guess goes far. A few collinear magnetic orders are tried wherever a moment survives, and the relaxation keeps the starting symmetry unless such an order lowers it. All this is at 0 K, for perfectly ordered crystals, without zero-point energy, spin–orbit coupling or a Hubbard U. VASP gives the energies, forces and stresses, and our own optimiser moves the atoms and the cell, with the stress corrected for the finite cutoff."}, "values": {"volume_Å3_per_atom": 14.54, "density_g_per_cm3": 3.49, "formation_energy_eV_per_atom": -2.616, "band_gap_eV": 3.03, "least_direct_gap_eV": 3.05, "magnetic_order": "none"}, "structure": {"cell": {"a": 13.175, "b": 6.622, "c": 10.663}, "sites": [["Rb", "4a", 0.106, 0.194, 0], ["Rb", "4a", 0.1126, 0.7851, 0.2477], ["Ti", "4a", 0.1288, 0.4991, 0.5798], ["Ti", "4a", 0.2478, 0.7653, 0.8281], ["P", "4a", -0.0002, 0.3335, 0.322], ["P", "4a", 0.1795, 0.0028, 0.5698], ["O", "4a", 0.0137, 0.4778, 0.4329], ["O", "4a", 0.0155, 0.5407, 0.6993], ["O", "4a", 0.0951, 0.8033, 0.8436], ["O", "4a", 0.0963, 0.2033, 0.2999], ["O", "4a", 0.1135, 0.1903, 0.5996], ["O", "4a", 0.1147, 0.815, 0.5386], ["O", "4a", 0.2204, 0.457, 0.4389], ["O", "4a", 0.2227, 0.5483, 0.6914], ["O", "4a", 0.2494, 0.4584, 0.1827], ["O", "4a", 0.25, 0.5462, 0.9548]], "relaxed_in": "BEEF-vdW", "starting_structure": "a measured one from the Crystallography Open Database", "before_relaxation": {"space_group": "Pna2_1", "cell": {"a": 12.963, "b": 6.503, "c": 10.561}, "sites": [["Rb", "4a", 0.1055, 0.1921, 0], ["Rb", "4a", 0.115, 0.7835, 0.2488], ["Ti", "4a", 0.1271, 0.4997, 0.5745], ["Ti", "4a", 0.2483, 0.768, 0.8231], ["P", "4a", 0.0003, 0.3331, 0.3169], ["P", "4a", 0.1799, 0.0019, 0.5623], ["O", "4a", 0.0145, 0.4791, 0.4286], ["O", "4a", 0.0136, 0.5389, 0.6943], ["O", "4a", 0.0945, 0.8062, 0.8376], ["O", "4a", 0.0981, 0.2018, 0.2952], ["O", "4a", 0.1129, 0.1904, 0.5901], ["O", "4a", 0.1138, 0.8115, 0.5322], ["O", "4a", 0.222, 0.4607, 0.4315], ["O", "4a", 0.2226, 0.5451, 0.6845], ["O", "4a", 0.2479, 0.4579, 0.1743], ["O", "4a", 0.249, 0.5437, 0.9474]]}}, "measured": ["Measured at 293 K: a = 12.963 Å, b = 6.503 Å and c = 10.561 Å (Norberg et al., Acta Crystallographica B, 2003; COD 2103975). The relaxed volume is 4.5% larger. In the measured cell, the relaxed fractional coordinates put every atom within 0.08 Å of its measured place."], "notes_on_the_results": {"notes": ["Relaxed RbTiO(PO₄): space group Pna2_1, 64 atoms in the primitive cell, 14.54 Å³ per atom, 3.49 g/cm³", "Neighbours: Rb1 and Rb2 have 9 O at 2.78 to 3.38 Å [more O from 3.79 Å]. Ti1 and Ti2 have 6 O at 1.75 to 2.18 Å [TiO₆ octahedron, uneven bonds, angles 82 to 101°]. P1 and P2 have 4 O at 1.53 to 1.56 Å. O1, O2 and O4 have 1 P at 1.53 to 1.56 Å, 1 Ti at 1.98 to 2.18 Å (P–O–Ti 132 to 135°) and 2 Rb (1 at 2.78 to 2.83 and 1 at 3.12 to 3.20 Å). O3 and O5 have 1 P at 1.55 to 1.56 Å, 1 Ti at 2.03 to 2.07 Å (P–O–Ti 135 to 136°) and 1 Rb at 3.08 to 3.38 Å. O6, O9 and O10 have 1 P at 1.54 to 1.56 Å, 1 Ti at 1.98 to 2.15 Å (P–O–Ti 133 to 135°) and 2 Rb at 2.90 to 3.34 Å. O7 has 2 Ti at 1.78 and 1.95 Å (139° apart) and 2 Rb at 2.85 and 3.30 Å. O8 has 2 Ti at 1.75 and 2.07 Å (136° apart) and 2 Rb at 2.85 and 3.19 Å. The shortest Rb–P distance is 3.43 Å, Ti–Ti 3.50 Å, Rb–Ti 3.77 Å and Rb–Rb 3.78 Å.", "Formation energy: −2.616 eV per atom, from bcc Rb (space group Im-3m), hcp Ti (space group P6_3/mmc), black P (space group Cmce; measured enthalpies start from red P or else from white P, which lies higher) and O₂ molecules.", "Magnetism: no moments survive from a start with parallel spins.", "Band gap (BEEF-vdW): 3.03 eV, indirect, from Γ to a point near k = (0.5, 0.5, 0.13). The least direct gap is 3.05 eV, at Γ. Here k is in the reciprocal axes of the conventional cell."]}, "run_times": {"this_calculation": ["The learned potential PET-MAD, first guess at the structure, which DFT may not use (64 atoms): 24 s on 4 vCPUs (Intel Xeon).", "VASP, BEEF-vdW single point, 2 runs (64 atoms): 17 min (8 k-points, spin-polarised, light settings) and 25 min (24 k-points) on 32 vCPUs (AMD EPYC).", "The learned potential PET-OMat, finite-difference Hessian to precondition DFT's relaxation (64 atoms): 23 s on 4 vCPUs (Intel Xeon).", "VASP, BEEF-vdW relaxation (64 atoms, 8 k-points, 7 steps): 1.8 h on 32 vCPUs (Intel Xeon).", "VASP, BEEF-vdW single point with band energies (64 atoms, 12 k-points, bands at 81 k-points): 88 min on 32 vCPUs (AMD EPYC).", "Together these used 125 vCPU-hours."]}}